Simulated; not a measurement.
{"formula": "CaSiO3", "space_group": "Pm-3m", "property": "orbital make-up of the electronic states", "method": {"name": "r²SCAN, with Löwdin's projections of the states", "program": "our DFT code", "known_error": "In our tests on 61 crystals, our DFT code and VASP agreed within 0.05 eV on a centre and 1 point on a share nine times in ten, but another choice of orbitals often changes a share by 10 to 60% of itself, and typically moves a centre by 0.1 eV, or by 0.3 for an early metal's d and 0.7 for a metal's p."}, "notes": ["Our DFT code projects the states on free atoms' orbitals, made orthogonal by Löwdin's method, and our own script averages over energy, so counts and shares are approximate.", "A shell's centre is the mean energy of the middle 80% of its filled states, over all its element's atoms, and its marks are the means around their 10% and 90% points. Its count includes its share of the bonds, so a formally empty shell has one too.", "What a shell has below the lowest energy that is counted, as in the 2s bands of N, O and F, is left out, so its count can be short.", "Energies are from the valence-band top, and states are counted down to −12 eV. A shell may have gaps between its marks, so its centre is a mean and needn't be a level. Weight in a distant band can pull a mark far out, and the centre too.", "The shares of the highest filled and the lowest empty state are means over any states that are degenerate with them. Those within 0.3 eV can differ, since a flatter band nearby can outweigh that state.", "The empty d shell of Ca is projected on for the shares, and not for the counts.", "The d shell of Ca is wide enough to take in part of the neighbours' states, so its weight in the filled states can be too high.", "The remaining notes are on the crystal's structure and ground state.", "The gap in r²SCAN is typically 20 to 30% too narrow, by our tests."], "caution": "Some of these results are doubtful; see the notes after them.", "values": {"filled_shells": {"Si 3p": {"electrons_per_atom": 0.9, "centre_eV": -6.55, "lower_mark_eV": -8.7, "upper_mark_eV": -3.8}, "O 2p": {"electrons_per_atom": 5.2, "centre_eV": -3.33, "lower_mark_eV": -7.3, "upper_mark_eV": -0.9}}, "shares_within_0.3_eV_of_the_valence_band_top_percent": {"O 2p": 98, "Ca 3d": 2, "the rest": 1}, "shares_within_0.3_eV_of_the_conduction_band_bottom_percent": {"O 2p": 2, "Si 3p": 1, "the rest": 97}, "shares_of_the_highest_filled_state_percent": {"O 2p": 100}, "shares_of_the_lowest_empty_state_percent": {"the rest": 100}}, "structure": {"cell": {"a": 3.571}, "sites": [["Ca", "1a", 0, 0, 0], ["Si", "1b", 0.5, 0.5, 0.5], ["O", "3c", 0, 0.5, 0.5]], "relaxed_in": "r²SCAN", "starting_structure": "a calculated one from the Materials Project"}, "ground_state": {"method": "r²SCAN", "program": "our DFT code", "energy_above_hull_meV_per_atom": 195, "magnetic_order": "none"}, "notes_on_the_results": {"notes": ["The rest of the states lies in shells that aren't named, such as most elements' outer s, or in no orbital, as between the atoms. At the conduction-band bottom it is so large that the named shells are a poor description. Most metals' empty p shells aren't projected on, so their neighbours' counts and shares take in part of that weight.", "The remaining notes are on the crystal's structure and ground state.", "The crystal lies 195 meV per atom above another structure of this formula, a measured one (COD 9005777) in space group P-1."]}, "run_times": {"this_property": ["Our DFT code, r²SCAN single point with density of states, 2 runs (5 atoms, 7×7×7 k-mesh, 16×16×16 k-mesh for the density of states): 4 s each on 4 vCPUs (AMD EPYC).", "Of these, the runs added for the analysis of the shells (methods run: r²SCAN) used 16 vCPU-seconds.", "Of these, the runs added for the analysis of the band edges (methods run: r²SCAN) used 16 vCPU-seconds.", "A calculation may also rest on runs that weren't added for it."]}}